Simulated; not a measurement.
{"property": "core-level binding energies and their shifts (XPS)", "surface": "bare monoclinic HfO₂(-111)", "species": "BCl3 (boron trichloride), adsorbed whole. Its B is bonded to 1 O of the surface; 2 of its Cl are each bonded to 1 Hf of the surface.", "structure_from": "r²SCAN+rVV10 in our DFT code relaxed it, after a search with a learned potential. It's the lowest structure found in which the adsorbate stays whole, and its reactions, which may lead lower, weren't searched for. In that functional it lies at -2.95 eV from the clean slab and the free adsorbate.", "series": ["Core levels after adsorption of chlorinating gases on bare monoclinic HfO₂(-111), changing the gas", "Core levels after adsorption of compounds of B on bare monoclinic HfO₂(-111), changing the ligands", "Core levels after adsorption of the compounds MCl3 on bare monoclinic HfO₂(-111), changing the central atom M", "Core levels after adsorption of BCl3 on bare oxides, changing the oxide", "Core levels after adsorption of BCl3 on bare HfO₂, changing its form and face", "Core levels after adsorption of BCl3 on monoclinic HfO₂(-111), changing how the surface is ended"], "slab": "The slab was cut from the bulk crystal, with 3 trilayers, of which the lowest is held. Its back is bare and relaxed. Here its cell has 72 O, 36 Hf, B and 3 Cl in all, on 1.31 nm², which makes 0.76 of the added species per nm².", "definition": "A binding energy is the energy that takes one electron out of that atom's core shell, with the other electrons relaxed and the nuclei held, as in the main line of an X-ray photoelectron spectrum (XPS). It counts from the clean face's vacuum level, with the substrate's own lines held where they are on the clean face, as spectra are aligned in practice. A measured spectrum counts from the sample's Fermi level, and so lies several eV lower, so it's the distances between the lines here, the substrate's included, that compare with one. A shift is this line less the other, so that a positive one is a higher binding energy. Its initial-state part is the change in the depth of the shell's Kohn–Sham level without a hole, and its final-state part is the rest, which is negative where the hole is better screened. Satellites, multiplets and vibrations are left out.", "method": "Plane-wave PAW DFT in VASP 6.6.1, in r²SCAN, HSE06 and PBEsol, all on that one structure, with a cutoff of 450 eV, real-space projectors, Gaussian smearing of 0.05 eV, the Γ point, and the Coulomb kernel cut off across the vacuum. The PAW files are O, Hf_sv_GW, B and Cl_GW. Each energy is the difference of two self-consistent total energies, with and without the hole (ΔSCF). The hole is spherical and has no spin, and the rest of the core is frozen. The runs have no spin. The electron leaves the slab. Our own classical correction turns the thin slab, with a hole in every cell, into a thick solid with one hole. It treats the hole as a charge in a layered dielectric (after Komsa and Pasquarello, Phys. Rev. Lett. 110, 095505, 2013), whose permittivity is the slab's own answer to a field in r²SCAN. With a hole the bands' fillings are held, with few or no empty bands, so VASP's warnings of too few bands and of their order are expected. The energy is minimised until a step gains under 3 meV, or for at most 16 steps (twice, if those still gain over 30), in PBEsol from the ground state's orbitals, and then in each other functional from the last one's. That aims at the state which grows out of the ground state, though where the hole pulls an empty level down, electrons can drift into it. Charges are Bader's, from critic2, and count the hole's own. They're only a rough guide to a shift, since a hole makes its atom's basin swell, and the border between two atoms of one element moves easily. So a species' gain of Bader electrons overstates what the hole draws from the slab, most of all where its atom is bonded to the surface. A bond here is a distance within about 0.4 Å of the sum of two covalent radii.", "scale": "The calculation gives only differences, so each functional is made to match one measured line of each element, which no shift depends on: B 1s at 199.98 eV in BCl3 gas (as given by Beach, 1985); Cl 2p3/2 at 207.39 eV in HCl gas (as given by Beach, 1985); Hf 4f7/2 at 14.2 eV from the Fermi level in hafnium (as given by the X-Ray Data Booklet), with HSE06 made to match r²SCAN on HfCl4 gas instead; O 1s at 539.9 eV in H2O gas (as given by Ozaki et al., 2016). ", "known_errors": "Our lab check was on OH, water and small molecules on oxides, half of them on TiO₂. r²SCAN missed 14 measured shifts between two lines of one element in one sample by 0.30 eV on average, or 11% of their mean size (HSE06 by 0.31 eV and PBEsol by 0.29 eV), and by 1.1 at most, and had the right sign in 14 of the 14 of 0.2 eV or more. It missed 4 distances between lines of unlike elements by 0.34 eV on average, or 0.16% (HSE06 by 0.26 eV and PBEsol by 0.53 eV), and by 0.5 at most. That met our own marks. It had no case like this one, with such a species on this sort of substrate, so these values' errors may be larger. A transition metal's own line in a compound is less sure: r²SCAN missed 6 measured shifts of Ti, Cr, Fe and Co between gases by 0.45 eV on average, or 18% (HSE06 by 0.30 eV). The scale of Hf is set in a metallic crystal, and carries over to other materials less well. On such scales r²SCAN's binding energies of gases were off from measurements by -0.1 to +0.1 eV for Sn, -1.2 to -0.3 eV for Ti, -1.1 to -0.3 eV for Cr, +0.3 to +0.4 eV for Fe and +0.2 to +0.9 eV for Co (at most 0.3%), and no other element was tested. A distance between such a line and another element's has that error too, and shifts between like compounds should be surer. On the molecules by which we chose the PAW files, r²SCAN's shifts differed on average from those of all-electron PySCF, whose whole core relaxes, by 0.10 eV for B (3%; 5 molecules; 0.12 eV in the final-state part alone), 0.09 eV for Cl (3%; 7 molecules; 0.03 eV in the final-state part alone), 0.04 eV for Hf (2%; 3 molecules; 0.25 eV in the final-state part alone) and 0.03 eV for O (2%; 8 molecules; 0.05 eV in the final-state part alone). In tests on a few insulators and semiconductors, a line moved by 0.03 eV on average and 0.16 at most with the holes twice as far apart, at the same coverage (21 holes, in PBEsol); by 0.03 eV on average and 0.10 at most with a thicker slab (9 holes, in PBEsol); by 0.01 eV on average and 0.08 at most with a finer k-mesh (15 holes, in PBEsol); by 0.03 eV on average and 0.13 at most with a cutoff of 600 eV and exact projectors (9 holes, in r²SCAN). Between our thin slabs of one compound, the distance of the substrate's own lines from each other varies by up to about 0.4 eV (0.7 in SrTiO₃). No shift of a surface species from a free molecule was checked against measurements, and such a one also has the error of the face's vacuum level. The lines are for this coverage, and include the field of the species in the other cells. In three PBEsol tests outside metals, a quarter of the coverage moved a line by 0.14 to 0.37 eV, or 14 to 27% of the species' change to the vacuum level. A line also depends on its structure: bonds 0.02 Å shorter moved one molecule's Hf 4f by 0.22 eV.", "substrate": {"about": "Its own lines are of a hole on one atom near the clean slab's middle, which is only 4 Å under its outermost atoms, moved by their initial-state shifts to the mean of that element's atoms there.", "binding_energy_eV": {"Hf 4f7/2": {"r²SCAN": 21.57, "HSE06": 21.54, "PBEsol": 21.24}, "O 1s": {"r²SCAN": 535.48, "HSE06": 535.48, "PBEsol": 535.65}}, "standard_deviation_of_those_atoms'_levels_in_r²SCAN_eV": {"Hf": 0.1, "O": 0.33}, "electronic_permittivity_in_the_slab's_middle_in_r²SCAN": 4.5, "change_of_the_vacuum_level_from_the_clean_face's_in_r²SCAN_eV": 0.62}, "lines": [{"line": "B 1s", "atom": "B1", "which_is": "B in BCl3, bonded to 3 Cl, and to O of the surface", "atoms_like_it_with_itself": 1, "bond_lengths_ang": {"Cl": [1.8, 1.95, 2.02], "surface O": [1.37]}, "height_over_the_clean_face's_outermost_heavy_atom_ang": 1.3, "binding_energy_eV": {"r²SCAN": 197.89, "HSE06": 197.87, "PBEsol": 197.89}, "shifts": [{"from": "free BCl3's B bonded to 3 Cl", "eV": {"r²SCAN": -2.09, "HSE06": -2.11, "PBEsol": -2.09}, "initial-state_part_in_r²SCAN_eV": -0.76, "final-state_part_in_r²SCAN_eV": -1.33}], "in_r²SCAN": {"bader_charge_without_and_with_the_hole_e": [2.12, 1.11], "species'_gain_of_bader_electrons_with_the_hole": 0.48, "correction_for_the_hole's_images_already_included_eV": 2.59}}, {"line": "Cl 2p3/2", "atom": "Cl2", "which_is": "Cl in BCl3, bonded to B, and to Hf of the surface", "atoms_like_it_with_itself": 2, "bond_lengths_ang": {"B": [2.02], "surface Hf": [2.71]}, "height_over_the_clean_face's_outermost_heavy_atom_ang": 1.2, "binding_energy_eV": {"r²SCAN": 204.19, "HSE06": 204.2, "PBEsol": 204.21}, "shifts": [{"from": "free BCl3's Cl bonded to B", "eV": {"r²SCAN": -2.69, "HSE06": -2.7, "PBEsol": -2.65}, "initial-state_part_in_r²SCAN_eV": -0.94, "final-state_part_in_r²SCAN_eV": -1.75}], "in_r²SCAN": {"bader_charge_without_and_with_the_hole_e": [-0.68, 0.02], "species'_gain_of_bader_electrons_with_the_hole": 0.2, "range_of_the_like_atoms'_initial-state_shifts_from_this_one_eV": [0.0, 0.17], "correction_for_the_hole's_images_already_included_eV": 2.53}}, {"line": "Cl 2p3/2", "atom": "Cl3", "which_is": "Cl in BCl3, bonded to B", "atoms_like_it_with_itself": 1, "bond_lengths_ang": {"B": [1.8]}, "height_over_the_clean_face's_outermost_heavy_atom_ang": 2.6, "binding_energy_eV": {"r²SCAN": 204.3, "HSE06": 204.3, "PBEsol": 204.31}, "shifts": [{"from": "free BCl3's Cl bonded to B", "eV": {"r²SCAN": -2.58, "HSE06": -2.59, "PBEsol": -2.56}, "initial-state_part_in_r²SCAN_eV": -1.4, "final-state_part_in_r²SCAN_eV": -1.18}], "in_r²SCAN": {"bader_charge_without_and_with_the_hole_e": [-0.72, 0.05], "species'_gain_of_bader_electrons_with_the_hole": 0.15, "correction_for_the_hole's_images_already_included_eV": 2.73}}, {"line": "Hf 4f7/2", "atom": "Hf4", "which_is": "surface Hf bonded to 6 O, and to Cl of the species", "atoms_like_it_with_itself": 2, "bond_lengths_ang": {"O": [2.08, 2.11, 2.12, 2.13, 2.15, 2.18], "species Cl": [2.71]}, "height_over_the_clean_face's_outermost_heavy_atom_ang": -1.3, "binding_energy_eV": {"r²SCAN": 21.69, "HSE06": 21.68, "PBEsol": 21.34}, "shifts": [{"from": "the substrate's own line", "eV": {"r²SCAN": 0.13, "HSE06": 0.15, "PBEsol": 0.1}, "initial-state_part_in_r²SCAN_eV": 0.1, "final-state_part_in_r²SCAN_eV": 0.03}], "in_r²SCAN": {"bader_charge_without_and_with_the_hole_e": [2.63, 2.75], "correction_for_the_hole's_images_already_included_eV": 2.24}}, {"line": "O 1s", "atom": "O5", "which_is": "surface O bonded to 2 Hf, and to B of the species", "atoms_like_it_with_itself": 1, "bond_lengths_ang": {"Hf": [2.1, 2.19], "species B": [1.37]}, "height_over_the_clean_face's_outermost_heavy_atom_ang": 0.0, "binding_energy_eV": {"r²SCAN": 536.31, "HSE06": 536.29, "PBEsol": 536.41}, "shifts": [{"from": "the substrate's own line", "eV": {"r²SCAN": 0.82, "HSE06": 0.81, "PBEsol": 0.76}, "initial-state_part_in_r²SCAN_eV": 0.04, "final-state_part_in_r²SCAN_eV": 0.78}], "in_r²SCAN": {"bader_charge_without_and_with_the_hole_e": [-1.49, -0.89], "correction_for_the_hole's_images_already_included_eV": 2.42}}], "agreement_of_the_functionals": {"shifts_whose_sign_they_agree_on": 5, "shifts_whose_sign_they_disagree_on": 0, "their_mean_span": "0.04 eV, or 2% of the shifts' mean size"}, "clean_face's_top_atoms'_binding_energies_in_r²SCAN_eV": ["O bonded to 2 Hf, 0.0 Å deep: 534.35", "Hf bonded to 6 O, 1.4 Å deep: 21.67", "O bonded to 3 Hf, 0.5 Å deep: 535.17", "Hf bonded to 7 O, 1.4 Å deep: 21.33", "O bonded to 4 Hf, 2.2 Å deep: 535.37", "O bonded to 3 Hf, 1.0 Å deep: 535.04", "O bonded to 3 Hf, 2.5 Å deep: 535.28"], "structure": {"about": "In Å, with z along the outward normal. The atoms with lines are numbered, and the rest of the species and the slab's nearest atoms follow.", "cell_ang": [[11.87, 0.0, 0.0], [-4.945, 11.033, 0.0], [0.0, 0.0, 22.0]], "atoms": ["B1 0.00 0.00 0.00", "Cl2 1.13 1.67 -0.05", "Cl3 0.70 -1.05 1.28", "Hf4 1.35 2.49 -2.62", "O5 -0.15 -0.49 -1.27", "Cl -1.78 0.64 0.47", "O -0.65 1.93 -2.48", "Hf 0.86 -1.45 -2.85", "O 1.78 0.51 -3.22", "O 0.23 4.27 -2.34", "O 2.53 4.08 -3.41", "O 3.36 2.11 -1.97", "O 0.98 2.45 -4.77", "Hf -1.94 0.37 -2.19", "O -0.93 -0.57 -3.71", "O -0.39 -3.02 -2.36", "O 2.64 -1.49 -1.77", "O -3.02 2.25 -1.79", "O -3.03 -1.57 -1.84", "Hf 2.13 0.64 -5.31", "Hf -1.79 3.75 -2.48", "Hf 2.28 4.06 -5.54", "Hf 4.43 4.00 -2.21", "Hf 1.43 5.95 -2.70", "Hf 3.84 0.08 -2.45", "O 3.41 2.21 -5.49"]}, "run_times": ["the ground state of a slab in VASP, in PBEsol and then r²SCAN and then HSE06, with its answer to a field (112 atoms): 2,258 s on 16 vCPUs (AMD EPYC).", "a core hole of a slab in VASP, in PBEsol and then r²SCAN and then HSE06, 5 runs (112 atoms): 1,349 to 2,615 s each on 16 vCPUs (AMD EPYC, Intel Xeon)."]}